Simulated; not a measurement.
{"formula": "Ag5CoF8", "space_group": "I-4", "property": "lattice thermal conductivity", "of": {"temperature_K": 300}, "method": {"name": "harmonic phonons by finite displacements in r²SCAN+U", "program": "Our DFT code for the forces and phonopy 4.13 for the interpolation, with our own scripts for the force constants and sums", "known_error": "In our tests of r²SCAN, 11 of 136 crystals with a measured structure had an imaginary mode, and in 7 crystals whose lowest mode was at 20i to 73i cm⁻¹, VASP's lay within 9 cm⁻¹ of it."}, "notes": ["The remaining notes are on the crystal's structure and ground state.", "r²SCAN+U can choose the wrong magnetic order, or give one to a crystal that really has none."], "caution": "Some of these results are doubtful; see the notes after them.", "structure": {"cell": {"a": 6.798, "c": 7.908}, "sites": [["Ag", "2a", 0, 0, 0], ["Ag", "8g", 0.0795, 0.2555, 0.6388], ["Co", "2c", 0, 0.5, 0.25], ["F", "8g", 0.0562, 0.2203, 0.3138], ["F", "8g", 0.0568, 0.3055, 0.9787]], "relaxed_in": "r²SCAN+U (U = 2.3 eV on Co)", "starting_structure": "a calculated one from the Alexandria database"}, "values": {"conductivity_W_per_m_K": null}, "ground_state": {"method": "r²SCAN+U", "program": "our DFT code", "energy_above_hull_meV_per_atom": 40, "magnetic_order": "ferromagnetic"}, "notes_on_the_results": {"notes": ["No conductivity was calculated, since the Boltzmann equation needs every phonon to be real.", "There are imaginary modes at 4 of the 4 wavevectors that were calculated. The lowest calculated mode is 199i cm⁻¹ at Γ. It has 64% of its kinetic energy on F and 33% on Co. F moves furthest. So the crystal would distort at 0 K, unless zero-point motion prevents it. Heat can make such a structure stable, which harmonic phonons can't show.", "The remaining notes are on the crystal's structure and ground state.", "The crystal's relaxation moved far from the starting structure.", "The crystal has moments on Ag, which has no U, and in our tests on such compounds the gap in r²SCAN+U was typically a third of HSE06's."]}, "run_times": {"this_property": ["Our DFT code, r²SCAN+U single point, 97 runs (spin-polarised): from 22 s (14 atoms, 360 k-points) to 16 min (28 atoms, 180 k-points) on 16 vCPUs, summing to 10 h.", "Our DFT code, PBEsol+U single point, 5 runs (14 atoms, spin-polarised): from 8 s (3×3×3 k-mesh, light settings) to 41 s (6×6×6 k-mesh) on 4 vCPUs (Intel Xeon), summing to 95 s.", "Our DFT code, PBEsol+U search for the lowest filling of the orbitals, 2 runs (14 atoms, 16 k-points, spin-polarised, light settings): 10 to 39 s each on 4 vCPUs (Intel Xeon).", "Our DFT code, PBEsol+U relaxation (14 atoms, 108 k-points, spin-polarised, 7 steps): 11 s on 16 vCPUs (Intel Xeon).", "Our DFT code, PBEsol+U single point with band energies, 2 runs (14 atoms, 6×6×6 k-mesh, spin-polarised): 13 s (bands at 35 k-points) and 30 s (bands at 130 k-points) on 16 vCPUs (Intel Xeon).", "Our DFT code, PBEsol+U DFPT permittivity and Born charges with their ground state (14 atoms, 6×6×6 k-mesh, 6×6×6 k-mesh for the field's response in a reduced basis, spin-polarised): 10 min on 16 vCPUs (Intel Xeon).", "phonopy, phonon spectrum and thermal properties from given force constants (14 atoms): 8 s on 4 vCPUs (AMD EPYC).", "phonopy, phonon density of states from given force constants (14 atoms): 4 s on 4 vCPUs (AMD EPYC).", "Together these used 169 vCPU-hours."]}}